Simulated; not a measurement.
{"formula": "Pb4SBr6", "space_group": "Cm", "property": "spin–orbit splittings at the band edges", "method": {"name": "r²SCAN with spin–orbit coupling", "program": "dft", "known_error": "In our tests on 11 semiconductors with no atom heavier than tellurium, r²SCAN's split-off energies were typically 5% under the measured ones (in Carrier and Wei, arXiv:cond-mat/0403409), while its gaps are usually too narrow, and its spin splittings have had only one test against measurement (Sakano et al., arXiv:1205.3005)."}, "notes": ["The bands, and so the gap, were made self-consistent with spin–orbit coupling, with no atom moved.", "Coordinates of k are in the reciprocal axes of the conventional cell.", "The remaining notes are on the crystal's structure and ground state.", "Without spin–orbit coupling, the gap in r²SCAN+rVV10 of a halide of Tl or Pb is typically about 10% too narrow.", "With spin–orbit coupling a gap in r²SCAN+rVV10 is usually too narrow, so it needn't be nearer the real one than the gap without."], "values": {"r²SCAN_gap_without_the_coupling_eV": 2.5, "r²SCAN_gap_with_the_coupling_eV": 2.12, "valence_top_at": "near k = (1, 0.03, −0.49)", "conduction_bottom_at": "near k = (0.08, 0, 0.46)", "valence_spin_splitting_meV": 6, "valence_spin_splitting_coefficient_α_eV_Å": 0.08, "conduction_spin_splitting_meV": 27, "conduction_spin_splitting_coefficient_α_eV_Å": 0.53}, "structure": {"cell": {"a": 18.434, "b": 4.261, "c": 9.864, "beta": 119.98}, "sites": [["Pb", "2a", 0, 0, 0], ["Pb", "2a", 0.2341, 0, 0.5124], ["Pb", "2a", 0.4965, 0, 0.5158], ["Pb", "2a", 0.7419, 0, 0.9588], ["S", "2a", 0.7134, 0, 0.6636], ["Br", "2a", 0.0445, 0, 0.3503], ["Br", "2a", 0.098, 0, 0.8077], ["Br", "2a", 0.3737, 0, 0.059], ["Br", "2a", 0.422, 0, 0.7424], ["Br", "2a", 0.6305, 0, 0.1557], ["Br", "2a", 0.8604, 0, 0.3912]], "relaxed_in": "r²SCAN+rVV10", "starting_structure": "a calculated one from the Alexandria database"}, "ground_state": {"method": "r²SCAN+rVV10", "program": "dft", "energy_above_hull_meV_per_atom": 23, "magnetic_order": "none"}, "notes_on_the_results": {"notes": ["Without the coupling, neither edge is a threefold level that lies clear of the other bands, so no split-off energy is given.", "Spins at the valence edge: the band's two branches lie 6.2 meV apart. The edge lies 0.042 Å⁻¹ from the zone-boundary point k = (1, 0, −0.5), where time reversal makes them meet, and 1.6 meV higher than the band there. Near that point they part by 2αk, with a linear coefficient α of 0.08 eV Å roughly across [1 0 3] and next to nothing along it. The spins mix Rashba's pattern with Dresselhaus's. Their component along any one axis makes up at most 53% of their squared length, with each direction of k weighted by its splitting squared. Rashba's pattern makes up 30% of the spins' squared length, with the same weights.", "Spins at the conduction edge: the band's two branches lie 27 meV apart. The edge lies 0.032 Å⁻¹ from the zone-boundary point k = (0, 0, 0.5), where time reversal makes them meet, and 7.4 meV lower than the band there. Near that point they part by 2αk, with a linear coefficient α of 0.53 eV Å along [0 1 0], 0.44 along [2 0 −1], and next to nothing at right angles to both. The spins turn the opposite way to k as k goes round the point, in Dresselhaus's pattern. Their component along any one axis makes up at most 52% of their squared length, with each direction of k weighted by its splitting squared. Rashba's pattern makes up 7% of the spins' squared length, with the same weights."]}, "run_times": {"this_property": ["r²SCAN single point, 2 runs (11 atoms): 13 s (36 k-points) and 34 s (120 k-points) on 4 vCPUs (Intel Xeon).", "r²SCAN single point with band energies (11 atoms, 36 k-points, bands at 87 k-points): 13 s on 16 vCPUs (Intel Xeon).", "r²SCAN single point with band energies, 2 runs (11 atoms, 36 k-points): 19 s (bands at 15 k-points) and 35 s (bands at 48 k-points) on 4 vCPUs (Intel Xeon).", "r²SCAN+SOC single point with band energies (11 atoms, 36 k-points, with a search for the band edges over many further k-points): 60 s on 16 vCPUs (Intel Xeon).", "Together these used 26 vCPU-minutes."]}}